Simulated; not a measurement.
{"formula": "HfPdSn", "space_group": "F-43m", "property": "second-order optical susceptibility", "method": {"name": "r²SCAN perturbation theory to third order, for the electrons at low frequency with the ions held", "program": "The DFT code, with our own scripts for the figures over directions", "known_error": "In our tests on CdTe, ZnGeP₂, GaAs and ZnO, whose gaps in r²SCAN are under 1.5 eV, the largest entries were 1.2, 1.2, 1.35 and 3.2 times those measured with infrared light (ZnO's by Zu et al., arXiv:2304.14532), and a smaller entry was far rougher."}, "notes": ["The response has local fields but no excitons, and keeps r²SCAN's own gap, which is about 0.5 eV on its k-mesh, though a mesh can miss the band edges.", "d is half of χ⁽²⁾, in Voigt's notation with x, y and z along a, b and c. Symmetry, and Kleinman's at low frequency, gives the entries that aren't listed, and all change sign in the inverted crystal.", "A powder's d is Kurtz and Perry's root mean square over orientations, which ignores phase matching. The largest d is a size, without its sign.", "A direction in square brackets is a lattice vector's.", "The values leave out spin–orbit coupling.", "The remaining notes are on the crystal's structure and ground state.", "In an intermetallic compound, boride, carbide or silicide of a transition metal, the gap in r²SCAN can be too wide as well as too narrow."], "structure": {"cell": {"a": 6.323}, "sites": [["Hf", "4a", 0, 0, 0], ["Pd", "4c", 0.25, 0.25, 0.25], ["Sn", "4b", 0.5, 0.5, 0.5]], "relaxed_in": "r²SCAN", "starting_structure": "a measured one from the Crystallography Open Database"}, "values": {"powder_d_pm_per_V": 107, "largest_d_with_pump_and_harmonic_polarised_alike_pm_per_V": 146, "light_polarised_for_that_d": "along [111]", "d_pm_per_V": {"d14": -126}, "refractive_index": 4.158, "miller_ratio_pm_per_V": 0.025}, "ground_state": {"method": "r²SCAN", "program": "dft", "energy_above_hull_meV_per_atom": 0, "magnetic_order": "none"}, "notes_on_the_results": {"notes": ["Miller's ratio is the powder's d over the cube of the mean linear susceptibility. The run bounds its own numerical error at 0.89 pm/V in an entry of d."]}, "run_times": {"this_property": ["r²SCAN DFPT Raman tensors and χ⁽²⁾ with their ground state (3 atoms, 5×5×5 k-mesh, 8×8×8 k-mesh for the density and further k-points of its own for the field's response): 22 s on 16 vCPUs (AMD EPYC)."]}}